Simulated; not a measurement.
{"material": "amorphous SiO₂/largely crystalline HfO₂ with an oxide layer of 75% Al and 25% Ge", "family": "dipole layers between amorphous silica and largely crystalline hafnia", "design": {"dopant": "Ge", "codopant": "Al", "share": 75}, "added_cations_1e14_per_cm2": {"Al": 5.44, "Ge": 1.81}, "method": "Learned potentials made this structure. NEP89 quenched the two films, and PET-MAD relaxed them, and then, with every mass set to 25 u, melted the middle of the stack at 5000 K, held it at 3200 K for 4.5 ps, cooled it to 1400 K in 9 ps and then to 100 K, and relaxed it. r²SCAN at 500 eV (PAW, Γ point, dipole correction) then relaxed it for up to 12 steps, towards 0.12 eV/Å. Atoms tagged 0 stayed where the potentials put them, and those tagged 2 moved as one body. The undoped stacks' and crystalline oxides' values were calculated beforehand in the DFT code, with the same PAW files. A threshold shift is the vacuum step of a blank, which is the same stack with a layer of HfO₂, less this stack's.", "check_against_measurements": "This method missed its check: for six elements, differences between mean shifts were 0.32 V off, where 0.25 was allowed and predicting no change gives 0.44. That supports a large change's direction, and not its size. The other quantities are unchecked. Measured with Al alone, in other stacks: +40 mV for each 10¹⁴/cm² (Suarez-Segovia et al., IEEE Electron Device Letters), and +0.12 V for 0.56 nm of its oxide (Zheng et al., IEEE Transactions on Electron Devices, 2022). No measured shift was compared for Ge.", "limits": "There is no silicon channel, gate metal or fixed charge, and the layer was put at the interface by hand. The potentials have no explicit long-range electrostatics. PET-MAD's energies favour large dipoles more than r²SCAN's do, so it probably exaggerates differences between layers. The slab's free faces can set its gap. The melt's height is fixed by an assumed volume for each oxide, which the added thickness mostly repeats.", "note": "This is one small glass. Its step scatters from glass to glass by 0.6 to 1.2 V, depending on the layer, so only the mean of many is a prediction. A state's shares are as the DFT code divides it among the atoms, and another division would give other shares.", "zero_of_the_shifts": "The blank only adds HfO₂ to HfO₂, which should shift nothing, yet its vacuum step lies 0.26 ± 0.05 V from that of the stack with no layer, for an unknown cause. So the zero of these shifts is unsure by about that much, and those from the blank were mostly more negative than the measured ones.", "threshold_shift_of_all_cells_V": {"mean": 0.224, "standard_error": 0.083, "cells": 125, "mean_from_the_stack_with_no_layer": 0.476}, "r2SCAN": {"vacuum_step_hafnia_less_silica_eV": -2.103, "slab_gap_eV": 3.814, "highest_filled_state_shares": {"Si": 0.0, "O": 0.94, "Hf": 0.02, "Al": 0.04, "Ge": 0.0}, "lowest_empty_state_shares": {"Si": 0.0, "O": 0.45, "Hf": 0.47, "Al": 0.02, "Ge": 0.06}, "threshold_shift_V": 0.308, "largest_force_left_eV_per_angstrom": 0.102, "dopants": {"Al": {"effective_coordination_number": 3.79, "oxygen_bond_angstrom": 1.768, "share_of_its_oxygens_on_Si": 0.33, "share_of_its_oxygens_on_Hf": 0.5}, "Ge": {"effective_coordination_number": 3.83, "oxygen_bond_angstrom": 1.759, "share_of_its_oxygens_on_Si": 0.0, "share_of_its_oxygens_on_Hf": 0.75}}, "Si_O_Si_bridges": 44, "oxygens_on_one_Si": 8, "O_O_bonds": 0}, "structure_from_the_learned_potentials": {"cell_angstrom": [10.5, 10.5, 29.0], "elements": "Si O O Si O O Si O O O O O O O O O O O Si Si O Si O O O O Si Si O O Si O O Si Si O Si O Si Si O O O O Si Si O O O O O O O Si Si O O O Si Si Si O O Si O O O Si O O O Si O O O O Hf O O O O Hf O O O O Hf O O O O O O Hf O Hf O O Hf O O O O Hf Hf Hf Hf Hf O Hf Hf Hf Hf O Hf Hf Hf O Hf O O O O Hf O Hf O O O O O O O O O O Hf O O Hf O Hf O O Al Al O O O O O Al O Al O O O Ge Al O Al O O Ge O", "tags": "001001101000110110010000100110111011001001111000011011011100100101110101111211211112112222121222212212221121211121221122111221112212122211222112111111111111111111111", "positions_angstrom": [[9.808, 4.388, 6.271], [6.827, 3.411, 8.064], [7.841, 2.512, 17.777], [0.954, 9.727, 6.718], [6.502, 7.398, 5.722], [4.892, 6.822, 10.155], [2.977, 4.499, 9.447], [2.878, 5.903, 8.626], [8.59, 7.809, 10.043], [0.759, 0.532, 5.732], [5.803, 4.938, 6.274], [9.678, 7.114, 7.726], [1.758, 4.56, 15.398], [3.747, 1.664, 11.788], [9.866, 4.404, 7.885], [2.876, 8.262, 9.472], [9.034, 1.252, 12.296], [4.779, 7.23, 7.559], [6.358, 0.833, 6.706], [5.384, 1.782, 11.679], [8.28, 4.0, 5.876], [10.03, 7.358, 6.163], [0.396, 3.266, 5.778], [7.738, 0.859, 7.605], [6.376, 4.517, 10.335], [0.888, 8.255, 6.037], [6.811, 3.658, 6.468], [9.49, 8.092, 11.382], [2.672, 9.812, 11.56], [4.859, 0.7, 7.422], [10.393, 4.076, 9.398], [3.002, 7.234, 11.91], [3.982, 9.414, 14.691], [3.263, 0.778, 7.856], [5.821, 3.394, 9.322], [3.351, 4.83, 11.006], [3.914, 7.117, 8.902], [10.159, 9.804, 7.74], [2.581, 8.661, 15.136], [6.037, 6.415, 6.917], [4.265, 3.652, 8.883], [0.276, 4.768, 12.932], [5.825, 1.984, 10.11], [1.514, 3.818, 9.352], [4.18, 6.16, 11.478], [0.844, 1.93, 6.583], [7.196, 6.24, 8.076], [6.655, 10.052, 5.725], [10.175, 5.834, 5.596], [1.032, 1.273, 11.165], [9.971, 5.288, 10.411], [2.39, 1.992, 7.146], [0.577, 8.358, 11.031], [2.595, 0.826, 10.995], [7.415, 8.677, 6.119], [8.68, 9.067, 12.502], [9.688, 2.865, 10.216], [3.065, 0.896, 9.443], [9.21, 0.554, 8.252], [8.287, 7.394, 8.494], [9.907, 1.44, 10.964], [6.299, 2.237, 5.861], [8.869, 8.301, 5.475], [2.238, 8.377, 10.985], [10.222, 1.77, 7.782], [5.428, 5.723, 12.43], [6.178, 0.514, 12.216], [6.477, 4.53, 11.956], [7.6, 8.695, 7.762], [9.239, 0.392, 9.866], [2.43, 9.941, 7.386], [9.554, 5.256, 12.009], [0.789, 10.423, 17.59], [5.876, 3.12, 12.5], [6.361, 5.302, 19.831], [6.298, 9.004, 23.514], [5.547, 10.164, 15.638], [2.929, 8.196, 16.698], [2.8, 9.006, 23.516], [9.796, 0.032, 19.856], [5.9, 4.563, 17.045], [9.546, 9.347, 17.44], [5.801, 8.416, 16.592], [4.544, 6.601, 21.511], [9.952, 6.181, 15.228], [3.413, 4.245, 17.205], [4.542, 2.603, 23.088], [9.796, 6.565, 23.472], [1.046, 9.326, 21.702], [2.796, 3.752, 23.525], [4.613, 10.368, 17.7], [6.294, 1.31, 23.458], [10.053, 4.197, 17.238], [2.796, 10.441, 21.982], [1.038, 1.355, 21.503], [6.298, 10.441, 21.986], [4.542, 1.35, 21.502], [2.447, 1.68, 15.642], [9.797, 10.445, 21.988], [9.798, 9.008, 23.52], [9.999, 2.554, 19.422], [4.547, 9.324, 21.696], [8.046, 1.354, 21.506], [4.548, 7.857, 23.092], [0.954, 1.086, 19.282], [8.189, 1.233, 19.352], [1.044, 2.603, 23.093], [6.118, 6.502, 16.062], [6.291, 3.752, 23.515], [4.449, 8.398, 18.345], [1.018, 7.277, 19.521], [2.909, 6.123, 16.372], [8.049, 7.857, 23.093], [4.431, 6.44, 17.868], [6.294, 5.192, 21.991], [2.795, 5.192, 21.998], [0.666, 4.281, 18.956], [8.05, 4.68, 12.32], [1.047, 7.859, 23.097], [9.794, 1.313, 23.463], [2.682, 4.855, 19.851], [1.665, 2.613, 18.062], [4.44, 6.088, 15.191], [9.796, 5.195, 21.999], [8.05, 6.603, 21.51], [7.72, 6.782, 19.363], [9.27, 8.781, 15.664], [2.721, 8.206, 19.419], [8.047, 4.077, 21.705], [8.05, 9.326, 21.7], [8.074, 3.822, 15.674], [2.796, 6.564, 23.469], [6.259, 8.031, 19.261], [2.792, 1.31, 23.453], [1.045, 4.079, 21.71], [6.299, 6.562, 23.463], [4.62, 1.044, 19.333], [5.861, 1.713, 15.856], [4.542, 4.074, 21.7], [8.044, 2.606, 23.092], [9.794, 3.754, 23.525], [4.574, 4.706, 18.951], [2.767, 0.434, 19.865], [1.042, 6.606, 21.515], [8.996, 5.362, 16.327], [1.058, 0.613, 15.874], [7.178, 9.896, 14.38], [2.006, 7.124, 14.659], [1.389, 9.699, 14.964], [10.08, 1.51, 15.902], [9.684, 7.955, 18.921], [9.23, 2.769, 16.613], [1.301, 6.068, 17.999], [0.798, 5.697, 14.321], [8.028, 10.421, 17.868], [6.391, 0.394, 19.911], [9.903, 5.497, 19.9], [2.301, 3.178, 16.417], [8.26, 8.378, 14.308], [7.292, 6.968, 14.618], [7.762, 0.137, 12.781], [9.435, 6.834, 12.382], [7.915, 6.274, 17.405], [6.617, 3.088, 16.555], [5.062, 2.801, 18.816]]}, "structure_after_r2SCAN": {"cell_angstrom": [10.5, 10.5, 29.0], "elements": "Si O O Si O O Si O O O O O O O O O O O Si Si O Si O O O O Si Si O O Si O O Si Si O Si O Si Si O O O O Si Si O O O O O O O Si Si O O O Si Si Si O O Si O O O Si O O O Si O O O O Hf O O O O Hf O O O O Hf O O O O O O Hf O Hf O O Hf O O O O Hf Hf Hf Hf Hf O Hf Hf Hf Hf O Hf Hf Hf O Hf O O O O Hf O Hf O O O O O O O O O O Hf O O Hf O Hf O O Al Al O O O O O Al O Al O O O Ge Al O Al O O Ge O", "tags": "001001101000110110010000100110111011001001111000011011011100100101110101111211211112112222121222212212221121211121221122111221112212122211222112111111111111111111111", "positions_angstrom": [[9.808, 4.388, 6.271], [6.827, 3.411, 8.064], [8.099, 2.165, 17.448], [0.954, 9.727, 6.718], [6.502, 7.398, 5.722], [4.92, 6.807, 10.121], [2.984, 4.502, 9.448], [2.878, 5.903, 8.626], [8.604, 7.773, 10.033], [0.759, 0.532, 5.732], [5.803, 4.938, 6.274], [9.678, 7.114, 7.726], [2.003, 4.199, 15.086], [3.79, 1.655, 11.81], [9.866, 4.404, 7.885], [2.928, 8.298, 9.442], [9.079, 1.253, 12.299], [4.779, 7.23, 7.559], [6.358, 0.833, 6.706], [5.428, 1.783, 11.701], [8.28, 4.0, 5.876], [10.03, 7.358, 6.163], [0.396, 3.266, 5.778], [7.738, 0.859, 7.605], [6.397, 4.502, 10.312], [0.888, 8.255, 6.037], [6.811, 3.658, 6.468], [9.59, 8.043, 11.293], [2.684, 9.828, 11.545], [4.859, 0.7, 7.422], [10.406, 4.088, 9.381], [3.072, 7.267, 11.869], [4.187, 9.049, 14.372], [3.263, 0.778, 7.856], [5.821, 3.379, 9.317], [3.375, 4.843, 11.006], [3.914, 7.117, 8.902], [10.159, 9.804, 7.74], [2.797, 8.304, 14.832], [6.037, 6.415, 6.917], [4.265, 3.652, 8.883], [0.35, 4.612, 12.698], [5.839, 1.977, 10.124], [1.524, 3.822, 9.355], [4.229, 6.167, 11.454], [0.844, 1.93, 6.583], [7.196, 6.24, 8.076], [6.655, 10.052, 5.725], [10.175, 5.834, 5.596], [1.069, 1.303, 11.162], [9.956, 5.34, 10.329], [2.39, 1.992, 7.146], [0.656, 8.295, 10.934], [2.628, 0.847, 10.996], [7.415, 8.677, 6.119], [8.809, 9.056, 12.345], [9.712, 2.896, 10.236], [3.091, 0.91, 9.446], [9.21, 0.554, 8.252], [8.287, 7.394, 8.494], [9.943, 1.464, 10.962], [6.299, 2.237, 5.861], [8.869, 8.301, 5.475], [2.3, 8.396, 10.946], [10.222, 1.77, 7.782], [5.494, 5.744, 12.373], [6.242, 0.527, 12.259], [6.517, 4.533, 11.923], [7.6, 8.695, 7.762], [9.264, 0.418, 9.867], [2.43, 9.941, 7.386], [9.59, 5.229, 11.929], [1.049, 10.084, 17.233], [5.91, 3.137, 12.502], [6.644, 4.958, 19.516], [6.577, 8.638, 23.181], [5.675, 9.886, 15.372], [3.15, 7.86, 16.4], [3.079, 8.641, 23.183], [10.076, -0.331, 19.521], [6.163, 4.264, 16.786], [9.815, 8.999, 17.126], [5.979, 8.123, 16.309], [4.824, 6.235, 21.179], [10.205, 5.885, 15.048], [3.674, 3.885, 16.893], [4.822, 2.238, 22.755], [10.075, 6.199, 23.14], [1.325, 8.96, 21.37], [3.075, 3.386, 23.192], [4.82, 10.064, 17.392], [6.573, 0.945, 23.126], [10.284, 3.841, 16.939], [3.076, 10.075, 21.65], [1.318, 0.99, 21.17], [6.577, 10.076, 21.653], [4.821, 0.985, 21.169], [2.715, 1.314, 15.3], [10.077, 10.079, 21.656], [10.077, 8.643, 23.188], [10.279, 2.18, 19.087], [4.826, 8.958, 21.364], [8.326, 0.989, 21.174], [4.827, 7.492, 22.76], [1.234, 0.707, 18.935], [8.465, 0.886, 19.016], [1.323, 2.237, 22.76], [6.351, 6.222, 15.796], [6.57, 3.386, 23.183], [4.675, 8.078, 18.047], [1.257, 6.894, 19.196], [3.15, 5.771, 16.081], [8.328, 7.492, 22.76], [4.67, 6.119, 17.576], [6.574, 4.826, 21.659], [3.074, 4.827, 21.665], [0.94, 3.903, 18.611], [8.095, 4.672, 12.264], [1.326, 7.494, 22.765], [10.074, 0.947, 23.13], [2.958, 4.495, 19.527], [1.939, 2.236, 17.72], [4.696, 5.741, 14.93], [10.076, 4.829, 21.666], [8.329, 6.238, 21.178], [7.969, 6.473, 19.061], [9.51, 8.51, 15.345], [2.946, 7.844, 19.116], [8.326, 3.712, 21.373], [8.33, 8.96, 21.367], [8.295, 3.519, 15.381], [3.076, 6.198, 23.136], [6.496, 7.697, 18.96], [3.071, 0.944, 23.121], [1.325, 3.713, 21.378], [6.579, 6.196, 23.13], [4.889, 0.73, 19.024], [6.047, 1.437, 15.574], [4.821, 3.709, 21.368], [8.324, 2.24, 22.76], [10.073, 3.388, 23.192], [4.857, 4.377, 18.63], [3.046, 0.072, 19.541], [1.322, 6.24, 21.182], [9.228, 5.029, 16.078], [1.296, 0.27, 15.514], [7.343, 9.661, 14.224], [2.231, 6.758, 14.398], [1.603, 9.335, 14.63], [10.346, 1.2, 15.541], [9.929, 7.59, 18.606], [9.47, 2.43, 16.263], [1.57, 5.701, 17.679], [1.01, 5.385, 14.105], [8.309, 10.084, 17.546], [6.655, 0.056, 19.577], [10.203, 5.122, 19.578], [2.582, 2.817, 16.076], [8.443, 8.161, 14.028], [7.496, 6.743, 14.359], [7.852, 0.074, 12.719], [9.529, 6.815, 12.362], [8.147, 5.958, 17.122], [6.844, 2.781, 16.275], [5.352, 2.469, 18.485]]}, "run_times": ["melt and quench of 2 cells with the learned potential PET-MAD, 64 runs (165 atoms): 2,256 to 6,742 s each on 4 vCPUs (AMD EPYC, Intel Xeon).", "r²SCAN relaxation, 128 runs (165 atoms): 96 to 715 s each on 16 vCPUs (AMD EPYC, Intel Xeon).", "HSE06 single point, 4 runs (165 atoms): 383 to 537 s each on 16 vCPUs (AMD EPYC)."]}